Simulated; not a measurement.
{"formula": "GdTeI", "space_group": "Pmmn", "property": "relaxed structure and formation energy", "method": {"name": "r²SCAN+rVV10", "program": "our DFT code", "known_error": "On layered crystals in our tests, it missed measured formation enthalpies by 0.08 eV per atom and volumes by 1.9% on average. Its competing phases and elements may have used any of our builds. Put on one zero, their energies agreed within 0.13 meV per atom in nine of ten, but about one magnetic run in fifty ended in another state."}, "notes": ["A learned potential took the relaxation's first steps, and DFT finished it. No distortion of lower symmetry was looked for, except any that an order of spins or orbitals brings, so the crystal may be unstable against one.", "The values with spin–orbit coupling rest on a further run, with no atom moved and the spins started along c. All the others leave it out. In our tests on six compounds, our DFT code and VASP differed by 0.01 eV per atom on average in the coupling's effect on the formation energy.", "The hull is built from a list of measured and predicted phases of these elements, in the same method. Most of those were relaxed by a learned potential and then loosely by DFT, which in a few left the potential's cell as it was.", "Our list of phases has no other structure of this formula, so none was compared.", "Its gap is called direct or indirect in the zone of the magnetic cell, which is twice as large as the crystal's primitive cell and folds its bands.", "The gap in r²SCAN+rVV10 is typically 20 to 30% too narrow, by our tests.", "With spin–orbit coupling a gap in r²SCAN+rVV10 is usually too narrow, so it needn't be nearer the real one than the gap without.", "r²SCAN+rVV10 can choose the wrong magnetic order, or give one to a crystal that really has none."], "caution": "Some of these results are doubtful; see the notes after them.", "structure": {"origin_choice": 2, "cell": {"a": 4.377, "b": 6.143, "c": 8.677}, "sites": [["Gd", "2a", 0.25, 0.25, 0.1372], ["Te", "2b", 0.25, 0.75, 0.1166], ["I", "2b", 0.25, 0.75, 0.6164]], "relaxed_in": "r²SCAN+rVV10", "before_relaxation": {"source": "a calculated one, made by putting other elements into a structure from the Materials Project or the Crystallography Open Database and relaxing it with the learned potential PET-OMat", "space_group": "Pmmn", "origin_choice": 2, "cell": {"a": 4.435, "b": 6.18, "c": 10.182}, "sites": [["Gd", "2a", 0.25, 0.25, 0.122], ["Te", "2b", 0.25, 0.75, 0.0949], ["I", "2b", 0.25, 0.75, 0.6676]]}}, "values": {"formation_energy_eV_per_atom": -1.617, "energy_above_hull_meV_per_atom": 6, "cohesive_energy_eV_per_atom": 4.37, "band_gap_eV": 1.74, "gap_is_direct": false, "least_direct_gap_eV": 1.81, "density_g_per_cm3": 5.86, "volume_Å3_per_atom": 38.89, "magnetic_order": "antiferromagnetic", "kind_of_order_is_decided_in_this_method": true, "net_moment_μB_per_formula_unit": 0.0, "formation_energy_with_spin_orbit_eV_per_atom": -1.606, "band_gap_with_spin_orbit_eV": 1.5, "dimensions_of_bonding": 2, "is_polar": false, "nearest_neighbours_Å": {"Gd–I": 3.06, "Gd–Te": 3.08}, "neighbours": {"Gd": "2 I at 3.06 Å and 4 Te (2 at 3.08 and 2 at 3.10 Å) [GdI₂Te₄ octahedron]", "Te": "4 Gd (2 at 3.08 and 2 at 3.10 Å)", "I": "2 Gd at 3.06 Å (91° apart)"}, "lowest_mixture_of_other_formulas": [{"formula": "Gd2Te3", "space_group": "Pnma", "share_of_atoms": 0.556, "formation_energy_eV_per_atom": -1.648, "structure_is_from": "the Materials Project"}, {"formula": "GdI3", "space_group": "R-3", "share_of_atoms": 0.444, "formation_energy_eV_per_atom": -1.594, "structure_is_by_analogy": true}], "energy_above_that_mixture_meV_per_atom": 6}, "notes_on_the_results": {"notes": ["The crystal's relaxation moved far from the starting structure.", "Through its 4 Te and 2 I, Gd shares edges with 6 Gd, and corners with 2 Gd (Gd–Te–Gd 173°).", "The strongest bonds, judged by their lengths, form layers, and the shortest contact between those is I–I at 4.28 Å.", "The formation energy is relative to ferromagnetic hcp Gd, trigonal Te and solid I₂."]}, "run_times": {"relaxation_and_ground_state": ["Our DFT code, r²SCAN+rVV10 single point, 15 runs (spin-polarised): from 6 s (6 atoms, 36 k-points, light settings) to 37 s (12 atoms, 60 k-points, light settings) on 4 vCPUs, summing to 4.0 min.", "Our DFT code, r²SCAN+rVV10 relaxation, 3 runs (6 atoms, spin-polarised): from 14 s (54 k-points, 4 steps) to 67 s (180 k-points, 4 steps) on 4 vCPUs, summing to 1.9 min.", "Our DFT code, r²SCAN+rVV10 relaxation, 2 runs (spin-polarised): 10 s (6 atoms, 180 k-points, 4 steps) and 19 s (12 atoms, 90 k-points, 2 steps) on 16 vCPUs (AMD EPYC).", "Our DFT code, r²SCAN+rVV10 single point with band energies (12 atoms, 90 k-points, bands at 47 k-points, spin-polarised): 17 s on 16 vCPUs (AMD EPYC).", "Our DFT code, r²SCAN+rVV10 single point with band energies, 2 runs (12 atoms, spin-polarised): 22 s (16 k-points, bands at 13 k-points) and 70 s (90 k-points, bands at 10 k-points) on 4 vCPUs.", "Our DFT code, r²SCAN+rVV10 single point with band energies (12 atoms, 90 k-points, bands at 10 k-points, spin-polarised): 3 s on one H100 GPU.", "Our DFT code, r²SCAN+rVV10+SOC single point with band energies (12 atoms, 16 k-points, bands at 13 k-points): 23 s on one H100 GPU.", "Our DFT code, r²SCAN+rVV10+SOC single point with band energies (12 atoms, 16 k-points, with a search for the band edges over many further k-points): 20 min on 16 vCPUs (AMD EPYC).", "Together these used 6.0 vCPU-hours and 27 s of an H100."]}}